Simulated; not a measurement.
{"step": "Ni(CH2CHCH2)(CH2CCH2)* → Ni(CH2CHCH2)* + CH2CCH2*", "face": "δ-Ni₂Si(100)", "about": "Part of a network of reactions for the thermal atomic layer deposition of Ni2Si on itself. The slab was cut from the crystal at rev-vdW-DF2's lattice (a = 5.016, b = 3.715, c = 7.040 Å), and is 6.9 Å thick, with its lowest 44% of atoms held and Ni outermost. In rev-vdW-DF2 it had the lowest surface energy, by only 1 to 3%, of 57 endings of 9 low-index faces that aren't polar, each in its smallest cell, at chemical potentials midway between those of the film's equilibria with its two neighbouring solids. In rev-vdW-DF2's tests of this slab with Cl, CO and an adatom, a finer k-mesh than the energies' moved an energy of adsorption by up to 0.007 eV (0.5%), a wider cell (where the site was the same) by 0.009 eV (0.7%), and more held layers by 0.07 eV (5.0%), where the percentages are of those energies' mean size. The film is taken to be this form of the crystal, though it may grow in another, or be amorphous.", "method": "Plane-wave PAW DFT in our DFT code. rev-vdW-DF2 made the structures and vibrations, from starts that learned potentials proposed, and r²SCAN+rVV10, optB88-vdW and RPBE are single points on those structures. optB88-vdW is close kin to rev-vdW-DF2, so their agreement shows little, and RPBE has no dispersion, so it binds large fragments too weakly. A star marks what is adsorbed. Each fragment is alone in its cell on a clean face, where a film that grows is crowded and rough. Energies are electronic, with no zero-point energy unless they say so. The slab is Ni48Si24, with its lowest 32 atoms held, in a cell of 1.05 nm² by 22.5 Å, with a dipole correction. Its k-mesh is 2×2 shifted for structures and 3×3 for energies, which are extrapolated from a Gaussian smearing of 0.2 eV. Each energy had a search for lower electronic states. rev-vdW-DF2's also tested for a magnet, and the other methods have spin only where it found one. Wavenumbers are with the slab held still, so by the reduced mass the stretch of a bond to one of its atoms is too low, by up to about half where that atom is much the lighter. Reactants and products are each at their lowest found, and apart, from runs that aren't among those timed here. Atoms count as bonded within 1.22 times the sum of their covalent radii plus 0.1 Å, and hollows of different stacking aren't told apart.", "search": "The learned potential PET-MAD began 32 scans, and refined the lowest, which it also tried at 24 other places. Another learned potential climbed from 32 copies of the lowest tops. DFT tried 2 of the lowest paths, and a lower one may exist. Moves between sites and conformers are taken to be faster than the step. One calculator jumped between all these structures, which is the likely cause of any warning on its trajectory's energy.", "known_errors": ["Against 15 barriers of small molecules on Ru, Rh, Ir and NiAl, derived from measurements (three are those of functionals that match molecular beams, one of them RPBE), the mean absolute error was 0.41 eV (46% of the mean size) in rev-vdW-DF2, 0.50 (55%) in r²SCAN+rVV10, 0.35 (39%) in optB88-vdW and 0.16 (18%) in RPBE. On average rev-vdW-DF2 put the 7 from the gas 0.56 eV (77%) too low, the 5 splittings on the surface 0.29 eV (31%) too low and the 3 recombinations 0.28 eV (22%) too high. In rev-vdW-DF2, 29 differences between them of over 0.2 eV (0.87 on average) were 58% off, and 86% had the right sign. So rev-vdW-DF2 missed our pass mark (0.2 eV and 25%, with differences under 50% off and 85% right in sign). RPBE met it. Trends between faces are barely tested. No measured case had a halogen, a precursor or a large ligand, or was on Mo or a silicide.", "In all 26 whole reactions that were checked against tabulated enthalpies (of metal halides, carbonyls and RuO₄), all four methods put the way from the gaseous precursor to the film too far uphill, by a mean 1.6 to 1.9 eV a molecule (47% to 57% of the mean size). Their spread doesn't show this error, and how it's shared among the steps is unknown.", "A random 162 steps were searched again on PET-MAD alone, about three times as hard and from another seed. In rev-vdW-DF2 its top was over 0.1 eV lower (about 14% of a typical barrier) in 24, and that much higher in 11. Only 10 of the lower ones were converged saddles that lead to the products, and those were at most 0.5 eV lower.", "As a test of the program alone, VASP made r²SCAN+rVV10 single points on the same structures for 1099 steps of smaller fragments without spin. Its barriers differed from our DFT code's by a mean 0.004 eV (0.6% of their mean size), and by at most 0.03."], "outcome": "The top is a saddle that was converged on DFT's forces, with a negative curvature along its mode. DFT relaxations from its two sides gave the structures before and after it. Those could stop at 0.05 eV/Å, so either may be a shelf and no true minimum.", "top_above_the_reactants_eV": {"rev-vdW-DF2": 0.45, "r²SCAN+rVV10": 0.42, "optB88-vdW": 0.55, "RPBE": 0.53, "range": "0.13 eV, 27% of their mean size (0.13 eV without RPBE)"}, "reaction_energy_eV": {"rev-vdW-DF2": 0.01, "r²SCAN+rVV10": -0.07, "optB88-vdW": 0.11, "RPBE": -0.01, "range": "0.18 eV, of values near zero (0.18 eV without RPBE)", "signs": "differ"}, "rates": {"about": "By transition-state theory, at kT/h over the highest in free energy of the top and the two sides, with no tunnelling, diffusion or count of equivalent paths. Where two fragments meet, a constant is per site, and is to be multiplied by both coverages. The adsorbate's atoms vibrate harmonically on a rigid slab, with imaginary modes and those under 50 cm⁻¹ raised to that, which understates the entropy of what is loosely bound.", "°C": [200, 300, 400], "forward": {"rev-vdW-DF2_zero_point_change_to_the_top_eV": -0.06, "rev-vdW-DF2_prefactor_over_the_top_at_300_°C_per_s": "3.2e+12", "log10_rate_constant_per_s": {"rev-vdW-DF2": [8.4, 9.1, 9.6], "r²SCAN+rVV10": [8.6, 9.3, 9.8], "optB88-vdW": [7.3, 8.3, 8.9], "RPBE": [7.5, 8.4, 9.0], "range": [1.3, 1.0, 0.9], "range_without_RPBE": [1.3, 1.0, 0.9]}}, "backward": {"rev-vdW-DF2_zero_point_change_to_the_top_eV": -0.05, "rev-vdW-DF2_prefactor_over_the_top_at_300_°C_per_s": "2.8e+12", "log10_rate_constant_per_s": {"rev-vdW-DF2": [8.3, 9.0, 9.6], "r²SCAN+rVV10": [7.7, 8.5, 9.1], "optB88-vdW": [8.3, 9.0, 9.6], "RPBE": [7.1, 8.1, 8.7], "range": [1.2, 0.9, 0.9], "range_without_RPBE": [0.6, 0.5, 0.5]}}}, "in_rev-vdW-DF2": {"apart": {"Ni(CH2CHCH2)(CH2CCH2)*": "Ni to 3 Ni and 2 Si; C to 2 Ni; C to 1 Ni (×4)", "Ni(CH2CHCH2)*": "Ni to 3 Ni and 2 Si; C to 1 Ni (×3)", "CH2CCH2*": "C to 1 Ni (×2); C to 2 Ni"}, "along_the_path": {"before": {"eV_against_the_top_on_the_structures_mesh": -0.28, "parting_Ni1–C13_Å": 1.91, "bonded": "Ni to 4 Ni and 2 Si; C to 1 Ni (×2); C to 2 Ni (×2)"}, "top": {"eV_against_the_top_on_the_structures_mesh": 0.0, "parting_Ni1–C13_Å": 2.19, "bonded": "Ni to 4 Ni and 2 Si; C to 1 Ni (×4); C to 2 Ni; H to 1 Ni"}, "after": {"eV_against_the_top_on_the_structures_mesh": -0.11, "parting_Ni1–C13_Å": 3.03, "bonded": "Ni to 4 Ni and 2 Si; C to 1 Ni (×3); C to 2 Ni (×2)"}}, "at_the_top": {"bonds_to_the_slab_Å": {"Ni1–Si(s)": [2.26, 2.43], "Ni1–Ni(s)": [2.44, 2.54, 2.69, 2.7], "C2–Ni(s)": [2.05], "C5–Ni(s)": [2.29], "C10–Ni(s)": [2.11], "C13–Ni(s)": [2.06], "C14–Ni(s)": [2.05, 2.19], "H16–Ni(s)": [1.8]}, "own_bonds_Å": {"C2–C5": 1.4, "Ni1–C7": 2.01, "C5–C7": 1.46, "Ni1–C13": 2.19, "C10–C13": 1.42, "C13–C14": 1.52, "C14–H16": 1.16}, "bader_charge_e": -0.73, "bader_charges_e": {"Ni1": 0.16, "C2": -0.14, "C5": -0.07, "C7": -0.15, "C10": -0.15, "C13": -0.31, "C14": -0.28}, "work_function_eV": {"clean": 4.95, "with_it": 4.38}, "d_band_centre_of_the_bonded_atoms_when_clean_eV": -1.55, "largest_move_of_a_slab_atom_Å": 0.59, "wavenumbers_cm-1": "88i 71 97 113 147 164 190 208 251 300 306 339 364 381 385 492 499 558 610 660 698 829 840 853 903 926 948 967 975 1036 1104 1175 1224 1228 1337 1353 1414 1423 1470 2319 2923 2939 2961 2998 3016 3026 3067 3102", "structure_Å": "Ni1 0.00 0.00 0.53; C2 0.60 3.54 2.15; H3 -0.45 3.77 2.35; H4 1.33 4.31 2.42; C5 1.02 2.20 2.13; H6 2.10 2.01 2.17; C7 0.16 1.03 2.24; H8 -0.86 1.25 2.58; H9 0.62 0.22 2.84; C10 -2.90 -1.13 1.91; H11 -3.36 -0.17 2.14; H12 -3.08 -1.93 2.64; C13 -1.74 -1.19 1.11; C14 -0.87 -2.44 1.19; H15 -0.09 -2.34 1.97; H16 -1.50 -3.34 1.58; Ni(s) -0.18 -0.49 -1.96; Ni(s) 1.47 1.31 -1.32; Si(s) 2.00 -0.85 -0.56; Si(s) -0.73 1.77 -0.68; Ni(s) 0.37 -2.49 -0.44; Ni(s) -2.20 -0.03 -0.53; Ni(s) 0.86 3.31 0.14; Ni(s) -3.82 -1.76 0.11; Ni(s) -1.33 -4.23 0.02"}}, "run_times": ["a search for a fragment's poses with the learned potential PET-MAD (88 atoms): 1,076 s on 16 vCPUs (Intel Xeon).", "a search for a step's saddles with the learned potential PET-MAD (88 atoms): 732 s on 16 vCPUs (Intel Xeon).", "rev-vdW-DF2 search for a saddle and its ends in our DFT code, with the learned potential PET-MAD choosing the steps (88 atoms): 393 s on 16 vCPUs (AMD EPYC).", "rev-vdW-DF2 relaxation of a slab in our DFT code (72 atoms): 23 s on 16 vCPUs (AMD EPYC).", "rev-vdW-DF2 single point on a slab in our DFT code, with a search for lower electronic states, 3 runs (72 to 88 atoms): 21 to 584 s each on 16 vCPUs (AMD EPYC, Intel Xeon).", "r²SCAN+rVV10 single point on a slab in our DFT code, with a search for lower electronic states, 2 runs (72 to 88 atoms): 89 to 409 s each on 16 vCPUs (AMD EPYC, Intel Xeon).", "optB88-vdW single point on a slab in our DFT code, with a search for lower electronic states, 2 runs (72 to 88 atoms): 32 to 89 s each on 16 vCPUs (AMD EPYC).", "RPBE single point on a slab in our DFT code, with a search for lower electronic states, 2 runs (72 to 88 atoms): 26 to 87 s each on 16 vCPUs (AMD EPYC, Intel Xeon).", "searches for saddles and their ends with a learned potential, and not DFT (88 atoms): 43 s on one shared H100.", "rev-vdW-DF2 force constants of an adsorbate by finite differences in our DFT code, 3 runs (88 atoms): 471 to 1,135 s each on 16 vCPUs (AMD EPYC, Intel Xeon)."]}